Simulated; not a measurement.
{"formula": "Rb2CoMnS4", "space_group": "Fddd", "property": "magnetic ground state among collinear orders", "method": {"name": "r²SCAN+rVV10", "program": "dft", "known_error": "On metals of V to Ni other than oxides and halides in our tests, it told rightly whether a magnet has a net moment or is an antiferromagnet in 82 of 96, made strong magnets' net moments 14% too large on average, and gave moments to 13 of 22 that have no magnetic order. Its competing phases and elements may have used any of our builds. Put on one zero, their energies agreed within 0.13 meV per atom in nine of ten, but about one magnetic run in fifty ended in another state."}, "notes": ["The moments are spins alone, and a site's is that within a sphere whose radius is about 0.4 of its atom's shortest bond.", "The polarisation is averaged over about 0.1 eV, and is negative since it favours the spin of the negative moments.", "r²SCAN+rVV10 can give a metal moments that are too large, or that the real one lacks, and can choose the wrong order."], "caution": "Some of these results are doubtful; see the notes after them.", "structure": {"origin_choice": 2, "cell": {"a": 5.341, "b": 13.243, "c": 23.13}, "sites": [["Rb", "16g", 0.125, 0.125, 0.4467], ["Co", "8a", 0.125, 0.125, 0.125], ["Mn", "8b", 0.125, 0.125, 0.625], ["S", "32h", 0.1275, 0.28, 0.9286]], "relaxed_in": "r²SCAN+rVV10", "starting_structure": "a calculated one from the Alexandria database"}, "values": {"magnetic_order": "ferrimagnetic", "kind_of_order_is_decided_in_this_method": false, "net_moment_μB_per_formula_unit": 0.0, "site_moments_μB": {"Co": 2.36, "Mn": -3.04, "S": 0.15}, "spin_polarisation_at_fermi_level_percent": -100, "whole_band_gap_of_the_insulating_spin_eV": 2.48, "list_of_orders": [{"order": "the ground state's order (spins opposed in all of the Co–Mn pairs at 2.67 Å, all at 6.62 Å and none of the Co–Co pairs at 6.80 Å)", "energy_meV_per_magnetic_atom": -333}, {"order": "spins opposed in all of the Co–Mn pairs at 2.67 Å, all at 6.62 Å and half of the Co–Co pairs at 6.80 Å", "energy_meV_per_magnetic_atom": -331}, {"order": "spins opposed in all of the Co–Mn pairs at 2.67 Å, all at 6.62 Å and all of the Co–Co pairs at 6.80 Å", "energy_meV_per_magnetic_atom": -328}, {"order": "parallel spins", "energy_meV_per_magnetic_atom": 0}]}, "ground_state": {"method": "r²SCAN+rVV10", "program": "dft", "energy_above_hull_meV_per_atom": 12}, "notes_on_the_results": {"notes": ["Another order lies about as low in the rougher runs, and the net moment is small, so the kind of order isn't decided.", "By their coarse meshes of k-points, the list's energies can be several meV off.", "Spins are opposed in all of the Co–Mn pairs at 2.67 Å.", "This is the lowest state found from 29 collinear starts. The list's distances and energies, per Co or Mn atom, are from rougher runs with fewer k-points, on one structure close to the final one. With the two compared states relaxed and with the full k-points, this state lies 274 meV per Co or Mn atom below parallel spins. The list leaves out further states, from −327 up.", "Parallel spins gain 13.4 meV per Co or Mn atom when they are relaxed from the opposed order's symmetrised structure and larger moments. That shifts atoms by up to 0.09 Å, and the gain includes any tilts or other moves that come with it. The comparison of the orders is with that state.", "It is a half-metal, with its gap in the spin of the positive moments.", "The ground state's bands, in r²SCAN+rVV10, touch or overlap only slightly, and that functional can close a real gap."]}}